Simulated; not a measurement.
{"formula": "La4Sb3", "space_group": "I-43d", "property": "surface energy and work function", "of": {"face": "(1 0 0)", "termination": "half a plane of Sb, with 2 La at 0.69 Å beneath it as cut"}, "method": {"name": "r²SCAN+rVV10 on a slab", "program": "dft", "known_error": "In our r²SCAN tests, work functions were 0.2 eV too low on average and up to 0.7 (37 faces of 16 crystals), and five elements' mean surface energies within 21% of measurement; compounds' are untested."}, "notes": ["The surface stress is rough: in our test on one face of a metal, it went from 0.8 to 1.9 N/m with the mesh and the thickness.", "The cut leaves half of one plane on each side, and a face that ends in a whole plane can have very different values.", "The cut breaks 17.1 La–Sb (3.22 to 3.48 Å) and 4.3 La–La (3.73 Å) bonds per nm², for the two new faces together.", "The slab is bare and stoichiometric. A learned potential (PET-OMat) chose its cut and starting positions, from which r²SCAN+rVV10 relaxed it. A reconstruction may have been missed, and no other thickness was tried.", "The values leave out spin–orbit coupling."], "structure": {"cell": {"a": 9.675}, "sites": [["La", "16c", 0.0708, 0.0708, 0.0708], ["Sb", "12a", 0.375, 0, 0.25]], "relaxed_in": "r²SCAN+rVV10", "starting_structure": "a measured one from the Crystallography Open Database", "slab": {"atoms": 42, "thickness_A": 14.5, "surface_cell": {"a": 9.67, "b": 9.67, "gamma": 90.0}}}, "values": {"surface_energy_J_per_m2": 1.1, "work_function_eV": 3.05, "tensile_surface_stress_averaged_over_directions_N_per_m": 0.6, "outer_atoms_move_out_from_slab_middle_A": {"Sb": -0.1}}, "ground_state": {"method": "r²SCAN+rVV10", "program": "dft", "energy_above_hull_meV_per_atom": 0, "magnetic_order": "none"}, "notes_on_the_results": {"notes": ["Another cut of this face gives 1.03 J/m², as the mean of its two sides.", "Another cut of this face gives 1.01 J/m², as the mean of its two sides."]}, "run_times": {"this_property": ["The learned potential PET-OMat, first guess at the structure, which DFT may not use (14 atoms): 6 s on 4 vCPUs (AMD EPYC).", "The learned potential PET-OMat, screening and relaxations of candidate slabs, 3 runs (at most 112 atoms): from 54 s (1 face) to 4.0 min (8 faces) on 16 vCPUs, summing to 6.2 min.", "r²SCAN+rVV10 relaxation in a fixed cell, 6 runs (cell with vacuum): from 1.9 min (28 atoms, 25 k-points, 5 steps) to 11 min (56 atoms, 15 k-points, 5 steps) on 16 vCPUs (AMD EPYC), summing to 28 min.", "r²SCAN+rVV10 relaxation in a fixed cell (84 atoms, 10 k-points, cell with vacuum, 5 steps): 9.9 min on 32 vCPUs (AMD EPYC).", "r²SCAN+rVV10 single point, 12 runs: from 87 s (14 atoms, 476 k-points) to 11 min (84 atoms, 14 k-points, cell with vacuum) on 16 vCPUs (AMD EPYC), summing to 46 min.", "Together these used 27 vCPU-hours.", "These runs were for 7 cuts of its faces together."]}}